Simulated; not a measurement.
{"formula": "CdIn4As4Se", "space_group": "R3m", "property": "point defect", "of": {"defect": "Tb on Cd's site"}, "method": {"name": "HSE06 supercell at one k-point, with the atoms held where r²SCAN+rVV10 left them after a search in PBEsol, and corrected for its size, with the 4f electrons of Tb held in the core, as many as Tb³⁺ has", "program": "VASP 6.6.1, with our DFT code for the band gap and the permittivities, and pydefect 0.10.1 for the correction", "known_error": "This sort of defect wasn't checked systematically, but donors' levels deeper than 0.1 eV were 0.3 eV from measured ones on average, and anion vacancies' 0.5 eV; any level at which the 4f shell of Tb gains or loses an electron is missing, and so is any charge that needs one."}, "notes": ["Charges from +1 to −1 were calculated, in a supercell of 70 atoms whose images lie 11.4 Å apart. There, at one mean-value k-point, away from Γ, VASP relaxed eleven defect structures with PBEsol, and then, with r²SCAN+rVV10, the best at each charge that the defect held. A relaxation stops, often at its first step in the second functional, once it is predicted to gain under 4 meV more in the first or 8 meV in the second, and that gain is counted. One that runs out of steps may have up to 50 meV left. The size correction (after Kumagai and Oba) uses a static permittivity of 12.9 to 13.0 by axis, from our DFT code's perturbation theory with r²SCAN. That functional gives this crystal a direct gap of only 0.16 eV, so the permittivity is a rough one, from a coarse k-mesh that avoids the points of high symmetry.", "A shallow level's depth isn't the hybrid's own, since the model takes its mass and permittivity from the study in r²SCAN."], "caution": "Some of these results are doubtful; see the notes after them.", "structure": {"cell": {"a": 4.299, "c": 52.852}, "sites": [["Cd", "3a", 0, 0, 0], ["In", "3a", 0, 0, 0.1983], ["In", "3a", 0, 0, 0.3986], ["In", "3a", 0, 0, 0.5978], ["In", "3a", 0, 0, 0.7984], ["As", "3a", 0, 0, 0.049], ["As", "3a", 0, 0, 0.2484], ["As", "3a", 0, 0, 0.4488], ["As", "3a", 0, 0, 0.8486], ["Se", "3a", 0, 0, 0.6474]], "relaxed_in": "r²SCAN+rVV10", "starting_structure": "a calculated one, made by putting other elements into a structure from the Materials Project or the Crystallography Open Database and relaxing it with the learned potential PET-OMat"}, "values": {"host_band_gap_eV": 0.43, "stable_charges": [1, 0], "transition_levels": [{"charges": "+1/0", "above_valence_band_eV": 0.43, "below_conduction_band_eV": 0.0, "kind": "shallow donor"}]}, "ground_state": {"method": "r²SCAN+rVV10", "program": "our DFT code", "energy_above_hull_meV_per_atom": 8, "magnetic_order": "none"}, "notes_on_the_results": {"notes": ["VASP then ran HSE06 on two of the defect's structures and on the perfect cell, with the atoms held. Those are the states that were stable in r²SCAN or might become so, and the hybrid hasn't tested any other charge. The valence-band top is the perfect cell's highest level, moved by r²SCAN's step from its k-point to the true top, and the gap of 0.4 eV is HSE06's by our DFT code.", "As the Fermi level rises through the gap, the defect's charge goes from +1 to 0. (+1/0) is shallow: no deeper state of its electron was found, and a hydrogen-like model with a calculated band mass of 0.054 free-electron masses binds it by under 0.01 eV. No negative state was found to be stable in the gap.", "Counting from the valence-band top, the study from r²SCAN+rVV10's energies, in the same gap, has (+1/0) shallow, under 0.01 eV from the conduction-band bottom by a hydrogen-like model.", "At a charge of +1, it has 3 Se at 2.75 Å and 1 As at 2.76 Å, where Cd had 1 As at 2.59 Å and 3 Se at 2.68 Å.", "In HSE06 some of the charge is in a band at a charge of 0, so that state is left out.", "The 4f electrons of Tb are held in the core, so any band edge, level or trapping that they would bring is left out. At a charge of −1 the extra electrons spread widely from each of the search's usual starting structures that settled in PBEsol, whose conduction band lies too low. So four distorted starting structures were relaxed again at a k-point where that band lies 0.36 eV higher. The lowest structure that kept those electrons localised was relaxed in r²SCAN+rVV10 at the usual k-point, and kept them there too.", "These further numbers aren't settled. A state at a charge of 0 isn't counted, since some of the charge is in a band. If it is counted, then by HSE06's own states, at +1 and 0, (+1/0) lies 1.24 eV inside the conduction band. The energy of so spread an electron depends on the cell. At its one k-point, the perfect crystal's lowest empty level lies 1.43 eV above the conduction-band bottom, and the electron gains up to 0.07 eV by exchange with itself.", "With so narrow a gap in r²SCAN the bands are far from parabolic, so the band mass is rough, and so is a shallow level's depth. Only the nearest neighbours are listed, so longer bonds may be left out.", "The remaining notes are on the crystal's structure and ground state.", "In r²SCAN+rVV10, a gap as narrow as this crystal's is often half the real one, or less."]}, "run_times": {"this_property": ["Our DFT code, r²SCAN single point, 2 runs (10 atoms): 9 s (49 k-points) and 22 s (169 k-points) on 4 vCPUs (AMD EPYC).", "Our DFT code, r²SCAN single point with band energies, 3 runs (10 atoms, 100 k-points): from 14 s (bands at 8 k-points) to 24 s (bands at 55 k-points) on 4 vCPUs (AMD EPYC), summing to 55 s.", "Our DFT code, HSE06 single point (10 atoms, 64 k-points): 96 s on 16 vCPUs (Intel Xeon).", "Our DFT code, HSE06 single point with band energies (10 atoms, 64 k-points, bands at 3 k-points): 1.9 min on 16 vCPUs (Intel Xeon 6975P-C).", "Our DFT code, r²SCAN single point with band energies (10 atoms, 100 k-points, bands at 4 k-points): 31 s on 4 vCPUs (Intel Xeon Platinum 8124M).", "Our DFT code, r²SCAN DFPT permittivity and Born charges with their ground state (10 atoms, 25 k-points): 6.9 min on 4 vCPUs (AMD EPYC).", "Our DFT code, r²SCAN DFPT Γ-point phonons with their ground state (10 atoms, 25 k-points): 43 min on 4 vCPUs (Intel Xeon Platinum 8488C).", "pydefect, finite-size charge corrections, 12 runs: 2 to 3 s each on 4 vCPUs (AMD EPYC), summing to 28 s.", "Its runs, timed or not, include those on the perfect crystal, and the semilocal search for the defect's structures."]}}